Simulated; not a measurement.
{"material": "amorphous Ge₄₃Sb₁₈Te₃₉", "family": "selector and phase-change alloys", "design": {"base": "Ge", "second": "Sb", "second_percent": 18, "third": "Te", "third_percent": 39, "fourth": null, "fourth_percent": 0}, "nominal_atomic_percent": {"Ge": 43.0, "Sb": 18.0, "Te": 39.0}, "method": "One cell of this glass, which learned potentials quenched from the melt and DFT then relaxed. One cell's values scatter about the glass's. The melts were cooled under a load, which was chosen to bring six trial glasses near their measured densities. So fast a quench leaves more disorder than a real glass has, and the composition may really crystallise or unmix. VASP then calculated the cells in r²SCAN+rVV10 at one k-point, without spin. A cell counts as relaxed if no force is over 0.15 eV/Å. A learned potential proposes how the ions follow a strain or a field, and directions in which it slides are pinned. That can leave one cell's modulus a fifth too high. The moduli are Voigt's averages, an upper bound. Neighbours are counted within 0.4 Å of the sum of their covalent radii but not across four-membered rings, and their means are over the atoms. The mean bond length averages each kind of bond's median. The formation energy is from the elements' crystals and molecules, whose runs had their own cutoff and k-meshes, with no correction. The electrons' responses are plain r²SCAN's. The spectrum is of independent electrons on a finer mesh, with the empty bands raised by HSE06's shift. Tauc's line is fitted where α is 100,000 to 400,000 per cm. The index is at 1550 nm, from that spectrum alone. The index leaves out the defects' absorption, below the Tauc gap or under 0.25 eV in r²SCAN. A nearly gapless cell's index can be a fifth from the others'.", "check_against_measurements": {"summary": "Against measurements on chalcogenide films and glasses, this method's mean error, and its root-mean-square error in a change, were: density 3% low and 4% (32 cases, and 1 with no value); Young's modulus 14% low and 20% (32 cases); index 7% high and 11% (18 cases); dielectric constant κ 4% high and 24% (8 cases, and 2 with no value); Tauc gap 22% low and 29% (27 cases). Over amorphous materials of all sorts, they were 1% high and 2% for 50 bond lengths, and 1% high and 13% for 53 coordination numbers. Between like materials the Tauc gap did no better than predicting no change. There were too few cases to judge dielectric constant κ. No formation energy or thermal conductivity was compared.", "properties": {"density": {"bar": "met", "least_change_taken_as_resolved": "10%"}, "Young's modulus": {"bar": "missed, with an error in a change of 20%, against a bar of 13% and 44% for predicting no change", "least_change_taken_as_resolved": "22%"}, "refractive index": {"bar": "missed, with an error in a change of 11%, against a bar of 3.5% and 22% for predicting no change", "least_change_taken_as_resolved": "13%"}, "mean bond length": {"bar": "missed, with an error in a change of 2.7% among films, against a bar of 2% and 22% for predicting no change", "least_change_taken_as_resolved": "4%"}, "mean coordination number": {"bar": "missed, with an error in a change of 13% (15% among films), against a bar of 10% and 69% for predicting no change", "least_change_taken_as_resolved": "17%"}}, "failed": {"Tauc gap, between like materials": "an error in a change of 29%, against a bar of 9% and 24% for predicting no change"}}, "atoms_in_the_cell": {"Ge": 43, "Sb": 18, "Te": 39}, "density_g_per_cm3": 5.667, "youngs_modulus_gpa": 37.094, "mean_coordination": 3.06, "mean_bond_length_angstrom": 2.666, "formation_energy_ev_per_atom": 0.08, "bulk_modulus_gpa": 27.858, "shear_modulus_gpa": 14.512, "failures": [], "structure_from_the_learned_potential": {"cubic_cell_side_angstrom": 14.442, "positions_angstrom": {"Ge": [[3.912, 7.953, 1.306], [10.106, 10.347, 9.931], [4.761, 6.321, 10.199], [6.307, 3.498, 1.635], [9.316, 9.559, 4.174], [1.238, 6.137, 12.994], [9.147, 3.366, 8.051], [8.341, 9.43, 0.098], [6.132, 11.095, 2.993], [6.326, 9.014, 13.132], [1.997, 13.879, 1.682], [7.175, 5.722, 1.039], [3.472, 9.547, 7.883], [6.836, 6.853, 3.181], [6.528, 11.591, 5.477], [10.583, 5.634, 4.304], [5.966, 3.24, 12.053], [13.273, 1.186, 12.242], [14.004, 1.618, 4.494], [11.954, 7.929, 9.286], [8.168, 5.309, 4.627], [1.063, 9.919, 7.415], [0.887, 8.672, 4.083], [10.963, 2.425, 6.673], [5.482, 6.947, 14.187], [0.009, 0.876, 2.163], [8.223, 13.286, 12.306], [12.321, 1.974, 8.66], [3.333, 1.904, 11.683], [12.501, 5.647, 8.295], [0.354, 2.258, 8.371], [5.968, 13.658, 13.871], [2.552, 5.069, 7.067], [0.672, 11.67, 5.711], [3.02, 12.069, 5.33], [0.061, 10.905, 3.476], [11.957, 4.58, 6.066], [3.494, 9.686, 10.308], [4.085, 10.388, 1.756], [7.576, 9.152, 2.488], [9.623, 0.798, 11.448], [1.624, 7.788, 0.417], [1.787, 11.406, 1.741]], "Sb": [[13.464, 8.921, 11.324], [3.921, 0.58, 8.453], [12.255, 11.106, 2.073], [4.672, 11.945, 7.391], [9.36, 13.88, 8.029], [0.476, 3.362, 1.298], [12.344, 13.91, 1.169], [7.607, 2.797, 3.902], [14.273, 11.292, 9.367], [10.035, 2.048, 2.487], [7.731, 1.508, 9.364], [3.613, 3.855, 2.005], [11.461, 0.748, 4.727], [7.895, 13.917, 5.503], [1.655, 1.119, 6.133], [9.283, 5.269, 13.907], [4.138, 6.413, 3.457], [9.481, 11.854, 14.294]], "Te": [[13.911, 13.384, 7.214], [0.569, 3.291, 12.957], [3.435, 9.473, 4.573], [11.05, 4.04, 9.893], [4.708, 11.041, 13.599], [10.542, 11.854, 4.231], [3.427, 3.219, 4.925], [7.88, 9.561, 6.369], [7.675, 5.248, 11.471], [11.631, 10.098, 7.772], [8.018, 5.575, 7.23], [13.057, 6.439, 12.579], [3.78, 13.948, 3.697], [14.262, 4.221, 4.987], [14.133, 13.464, 13.517], [7.398, 13.086, 1.76], [6.079, 8.946, 10.522], [11.543, 11.048, 12.011], [0.254, 7.655, 6.434], [6.115, 1.377, 6.694], [11.371, 4.49, 2.081], [3.987, 3.526, 9.031], [4.094, 4.894, 13.322], [11.426, 8.074, 4.311], [10.35, 7.864, 14.191], [0.603, 10.136, 14.205], [8.046, 12.017, 9.851], [2.166, 7.444, 10.77], [0.435, 6.702, 2.459], [3.6, 0.689, 0.036], [1.206, 0.656, 10.289], [9.444, 7.851, 10.109], [0.441, 4.791, 9.192], [5.178, 14.297, 10.884], [11.86, 14.282, 10.171], [4.55, 7.155, 7.515], [7.276, 2.024, 14.154], [2.323, 11.957, 10.693], [10.938, 1.969, 13.378]]}}, "structure_relaxed_by_dft": {"cubic_cell_side_angstrom": 14.448, "positions_angstrom": {"Ge": [[3.926, 7.964, 1.315], [10.098, 10.291, 9.87], [4.658, 6.027, 10.033], [6.296, 3.522, 1.835], [9.348, 9.542, 4.141], [1.198, 6.096, 12.962], [9.202, 3.368, 8.218], [8.4, 9.386, 0.106], [6.158, 11.137, 2.955], [6.403, 8.983, 13.153], [2.031, 13.965, 1.682], [7.19, 5.733, 1.195], [3.386, 9.41, 8.302], [6.808, 6.919, 3.304], [6.602, 11.519, 5.448], [10.456, 5.702, 4.539], [5.987, 3.259, 12.288], [13.473, 1.182, 12.135], [13.982, 1.725, 4.35], [12.077, 7.98, 9.257], [8.037, 5.368, 4.862], [1.103, 10.016, 7.512], [0.853, 8.771, 4.042], [11.004, 2.546, 6.702], [5.547, 6.956, 14.269], [14.402, 0.899, 2.01], [8.268, 13.291, 12.349], [12.371, 2.042, 8.676], [3.737, 1.984, 11.406], [12.773, 5.712, 8.32], [0.389, 2.245, 8.331], [5.946, 13.748, 13.875], [2.028, 5.583, 6.088], [0.706, 11.739, 5.759], [3.053, 12.086, 5.286], [0.098, 11.034, 3.466], [12.033, 4.701, 6.159], [3.62, 9.669, 10.798], [4.104, 10.396, 1.755], [7.59, 9.17, 2.479], [9.661, 0.93, 11.709], [1.678, 7.823, 0.34], [1.842, 11.49, 1.729]], "Sb": [[13.559, 8.905, 11.399], [3.997, 14.358, 8.273], [12.307, 11.081, 2.001], [4.687, 11.68, 7.333], [9.31, 13.857, 8.302], [13.929, 3.268, 0.674], [12.288, 13.885, 1.093], [7.606, 2.809, 4.073], [14.183, 11.248, 9.429], [9.952, 2.057, 2.524], [7.809, 1.52, 9.658], [3.626, 3.806, 2.241], [11.45, 0.856, 4.753], [8.004, 13.809, 5.674], [1.443, 1.054, 6.142], [9.264, 5.209, 14.052], [4.125, 6.442, 3.485], [9.573, 11.771, 14.245]], "Te": [[13.78, 13.505, 7.053], [0.804, 3.234, 12.631], [3.412, 9.463, 4.612], [11.261, 4.14, 9.955], [4.757, 11.035, 13.63], [10.558, 11.851, 4.133], [3.519, 3.294, 5.203], [7.901, 9.435, 6.327], [7.693, 5.148, 11.541], [11.582, 10.062, 7.673], [7.655, 5.373, 7.455], [12.988, 6.312, 12.517], [3.804, 14.032, 3.736], [14.113, 4.353, 4.629], [14.147, 13.437, 13.482], [7.403, 13.147, 1.738], [6.335, 8.815, 10.578], [11.518, 10.99, 12.012], [14.446, 7.942, 6.413], [6.038, 1.134, 6.608], [11.059, 4.625, 2.234], [3.943, 3.474, 9.057], [4.113, 4.93, 13.43], [11.426, 8.045, 4.06], [10.411, 7.818, 14.123], [0.751, 10.198, 14.165], [7.957, 11.881, 9.903], [2.188, 7.329, 10.75], [0.368, 6.838, 2.371], [3.54, 0.749, 0.004], [1.326, 0.681, 10.218], [9.558, 7.762, 10.046], [0.907, 4.811, 8.687], [5.247, 14.145, 10.785], [11.8, 14.436, 10.262], [4.279, 7.062, 7.449], [7.316, 2.024, 14.329], [2.071, 12.021, 10.688], [11.515, 2.305, 13.684]]}}, "run_times": ["melt and quench on a learned NEP in LAMMPS, and an anneal on PET-MAD-S 1.6, 6 runs (100 atoms): 1,069 to 1,097 s each on 4 vCPUs (AMD EPYC).", "r²SCAN+rVV10 relaxation in VASP, 6 runs (100 atoms): 558 to 2,654 s each on 16 vCPUs (AMD EPYC, Intel Xeon).", "a step, with no result, 4 runs: 93 to 6,677 s each on 16 vCPUs (AMD EPYC).", "r²SCAN+rVV10 elastic constants in VASP, 6 runs (100 atoms): 811 to 1,463 s each on 16 vCPUs (AMD EPYC, Intel Xeon).", "HSE06 levels in VASP, 4 runs (100 atoms): 158 to 303 s each on 16 vCPUs (AMD EPYC, Intel Xeon).", "r²SCAN optical spectrum in VASP, 4 runs (100 atoms): 332 to 912 s each on 16 vCPUs (AMD EPYC, Intel Xeon)."]}